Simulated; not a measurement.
{"formula": "CuNi2Se4", "space_group": "Cmmm", "property": "Bader charges", "method": {"name": "r²SCAN, with Bader's analysis of the density", "program": "our DFT code", "known_error": "In our tests on over 100 crystals, our DFT code's and VASP's mean charges of an element differed by 0.01 e in the median, and by about 0.3 e at most, in perchlorates, where our DFT code's match a calculation with all the electrons."}, "notes": ["Sites are numbered by element in the order of the structure's list, and are given only where an element's atoms differ by 0.05 e or more.", "A Bader charge is not an oxidation state: in a salt it's usually smaller, and in an alloy it also counts how the atoms share the space.", "Our own script averages the atoms' charges, and gives any maximum of the density on a bond between two like atoms of a non-metal or metalloid to those atoms.", "Electrons between the atoms, as in an electride, count as an atom's unless the density has a maximum there.", "The remaining notes are on the crystal's structure and ground state.", "Without a U, r²SCAN can turn an insulating sulfide or selenide with moments into a metal, as r²SCAN did GaV₄S₈ in our tests, though most such metals had no gap in HSE06 either."], "caution": "The crystal's structure or ground state is in some doubt; see the notes after the results.", "structure": {"cell": {"a": 6.968, "b": 10.288, "c": 7.105}, "sites": [["Cu", "4i", 0, 0.3594, 0], ["Ni", "4f", 0.25, 0.25, 0.5], ["Ni", "4k", 0, 0, 0.2546], ["Se", "4g", 0.2286, 0, 0], ["Se", "4h", 0.2344, 0, 0.5], ["Se", "8n", 0, 0.2333, 0.2786]], "relaxed_in": "r²SCAN", "starting_structure": "a calculated one, made by putting other elements into a structure from the Materials Project or the Crystallography Open Database and relaxing it with the learned potential PET-OMat"}, "values": {"mean_charges_e": {"Cu": 0.46, "Ni": 0.52, "Se": -0.38}, "charges_of_unlike_sites_e": {"Se1": -0.46, "Se2": -0.31, "Se3": -0.36}, "mean_basin_volumes_Å3": {"Cu": 14.3, "Ni": 10.6, "Se": 22.9}}, "ground_state": {"method": "r²SCAN", "program": "our DFT code", "energy_above_hull_meV_per_atom": 16, "magnetic_order": "antiferromagnetic"}, "notes_on_the_results": {"notes": ["The remaining notes are on the crystal's structure and ground state.", "The crystal lies 16 meV per atom above another structure of this formula, one from Alexandria in space group Fd-3m.", "DFT often gives a metal weak moments that the real one lacks, so this one's may not be real."]}, "run_times": {"this_property": ["Our DFT code, r²SCAN single point with Bader charges (28 atoms, 192 k-points, spin-polarised): 3.5 min on 16 vCPUs (AMD EPYC)."]}}